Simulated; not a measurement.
{"formula": "VNi12Ga3", "space_group": "P4/mmm", "property": "orbital make-up of the electronic states", "method": {"name": "r²SCAN, with Löwdin's projections of the states", "program": "our DFT code", "known_error": "In our tests on 61 crystals, our DFT code and VASP agreed within 0.05 eV on a centre and 1 point on a share nine times in ten, but another choice of orbitals often changes a share by 10 to 60% of itself, and typically moves a centre by 0.1 eV, or by 0.3 for an early metal's d and 0.7 for a metal's p."}, "notes": ["Our DFT code projects the states on free atoms' orbitals, made orthogonal by Löwdin's method, and our own script averages over energy, so counts and shares are approximate.", "A shell's centre is the mean energy of the middle 80% of its filled states, over all its element's atoms, and its marks are the means around their 10% and 90% points. Its count includes its share of the bonds, so a formally empty shell has one too.", "Energies are from the Fermi level, and states are counted down to −12 eV, or −17 for V 3d, Ga 4s and Ga 4p. A shell may have gaps between its marks, so its centre is a mean and needn't be a level. Weight in a distant band can pull a mark far out, and the centre too.", "Densities of states are of both spins, and are converged to about 5%, except beside narrow peaks and in dips. Those at the Fermi level are averaged over about 0.1 eV, so beside a steep edge they take in its tail.", "The rest of the states lies in shells that aren't named, such as most elements' outer s, or in no orbital, as between the atoms. Most metals' empty p shells aren't projected on, so their neighbours' counts and shares take in part of that weight."], "caution": "The crystal's structure or ground state is in some doubt; see the notes after the results.", "values": {"filled_shells": {"V 3d": {"electrons_per_atom": 3.9, "centre_eV": -2.85, "lower_mark_eV": -4.8, "upper_mark_eV": -0.9}, "Ni 3d": {"electrons_per_atom": 8.8, "centre_eV": -2.05, "lower_mark_eV": -3.9, "upper_mark_eV": -0.7}, "Ga 4s": {"electrons_per_atom": 1.3, "centre_eV": -7.48, "lower_mark_eV": -9.9, "upper_mark_eV": -2.3}, "Ga 4p": {"electrons_per_atom": 2.5, "centre_eV": -4.36, "lower_mark_eV": -7.5, "upper_mark_eV": -1.9}}, "states_at_the_fermi_level_per_eV_per_atom": 0.53, "mean_states_per_eV_per_atom_in_ranges_from_the_fermi_level": {"−1.5 to 0 eV": 1.82, "−0.3 to 0 eV": 0.66, "0 to 0.3 eV": 0.44, "0 to 1.5 eV": 0.64}, "shares_at_the_fermi_level_percent": {"Ni 3d": 85, "V 3d": 4, "Ga 4p": 4, "Ga 4s": 2, "the rest": 5}, "states_at_the_fermi_level_per_eV_per_atom_of_its_element": {"V 3d": 0.34, "Ni 3d": 0.6, "Ga 4s": 0.059, "Ga 4p": 0.1}}, "structure": {"cell": {"a": 3.534, "c": 14.089}, "sites": [["V", "1a", 0, 0, 0], ["Ni", "1c", 0.5, 0.5, 0], ["Ni", "1d", 0.5, 0.5, 0.5], ["Ni", "2h", 0.5, 0.5, 0.2482], ["Ni", "4i", 0, 0.5, 0.1214], ["Ni", "4i", 0, 0.5, 0.3746], ["Ga", "1b", 0, 0, 0.5], ["Ga", "2g", 0, 0, 0.2504]], "relaxed_in": "r²SCAN", "starting_structure": "a calculated one, made by putting other elements into a structure from the Materials Project or the Crystallography Open Database and relaxing it with the learned potential PET-OMat"}, "ground_state": {"method": "r²SCAN", "program": "our DFT code", "energy_above_hull_meV_per_atom": 0, "magnetic_order": "ferromagnetic", "kind_of_order_is_decided_in_this_method": false}, "notes_on_the_results": {"notes": ["Within 1.5 eV of the Fermi level the density of states, per eV and atom and averaged over about 0.1 eV, is highest (2.79) at −1.25 eV. Within 1.5 eV of the Fermi level it is lowest (0.40) at +0.30 eV.", "The remaining notes are on the crystal's structure and ground state.", "The magnetic order is undecided, since the lowest states are too close to rank with confidence. DFT often gives a metal weak moments that the real one lacks, so this one's may not be real."]}, "run_times": {"this_property": ["Our DFT code, r²SCAN single point with density of states (16 atoms, 300 k-points, 1,805-point k-mesh for the density of states, spin-polarised): 85 s on 16 vCPUs (AMD EPYC)."]}}